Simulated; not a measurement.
{"formula": "K3Cu3Nb2Se8", "space_group": "C2/c", "property": "orbital make-up of the electronic states", "method": {"name": "r²SCAN+rVV10, with Löwdin's projections of the states", "program": "our DFT code", "known_error": "In our tests on 61 crystals, our DFT code and VASP agreed within 0.05 eV on a centre and 1 point on a share nine times in ten, but another choice of orbitals often changes a share by 10 to 60% of itself, and typically moves a centre by 0.1 eV, or by 0.3 for an early metal's d and 0.7 for a metal's p."}, "notes": ["Our DFT code projects the states on free atoms' orbitals, made orthogonal by Löwdin's method, and our own script averages over energy, so counts and shares are approximate.", "A shell's centre is the mean energy of the middle 80% of its filled states, over all its element's atoms, and its marks are the means around their 10% and 90% points. Its count includes its share of the bonds, so a formally empty shell has one too.", "Energies are from the valence-band top, and states are counted down to −12 eV, or −17 for K 3p, Nb 4d and Se 4p. A shell may have gaps between its marks, so its centre is a mean and needn't be a level. Weight in a distant band can pull a mark far out, and the centre too.", "The shares of the highest filled and the lowest empty state are means over any states that are degenerate with them. Those within 0.3 eV can differ, since a flatter band nearby can outweigh that state.", "The rest of the states lies in shells that aren't named, such as most elements' outer s, or in no orbital, as between the atoms. Most metals' empty p shells aren't projected on, so their neighbours' counts and shares take in part of that weight.", "These states are calculated without spin–orbit coupling, which would split Se 4p.", "The remaining notes are on the crystal's structure and ground state.", "r²SCAN+rVV10 puts Cu's and Ag's filled d levels too high, so such a compound's gap is typically 0.6 to 1.1 eV too narrow, and can close."], "values": {"filled_shells": {"K 3p": {"electrons_per_atom": 6.0, "centre_eV": -13.8, "lower_mark_eV": -13.9, "upper_mark_eV": -13.6}, "Cu 3d": {"electrons_per_atom": 9.7, "centre_eV": -2.07, "lower_mark_eV": -3.5, "upper_mark_eV": -0.7}, "Nb 4d": {"electrons_per_atom": 4.1, "centre_eV": null, "lower_mark_eV": null, "upper_mark_eV": -1.1}, "Se 4p": {"electrons_per_atom": 4.7, "centre_eV": -2.53, "lower_mark_eV": -4.2, "upper_mark_eV": -0.5}}, "shares_within_0.3_eV_of_the_valence_band_top_percent": {"Se 4p": 64, "Cu 3d": 30, "Nb 4d": 3, "the rest": 3}, "shares_within_0.3_eV_of_the_conduction_band_bottom_percent": {"Nb 4d": 56, "Se 4p": 30, "Cu 3d": 4, "the rest": 10}, "shares_of_the_highest_filled_state_percent": {"Se 4p": 68, "Cu 3d": 29, "Nb 4d": 1, "the rest": 2}, "shares_of_the_lowest_empty_state_percent": {"Nb 4d": 61, "Se 4p": 25, "Cu 3d": 3, "the rest": 11}}, "structure": {"cell": {"a": 24.044, "b": 5.671, "c": 14.856, "beta": 122.11}, "sites": [["K", "4a", 0, 0, 0], ["K", "8f", 0.1861, 0.4775, 0.0885], ["Cu", "4e", 0, 0.7375, 0.25], ["Cu", "8f", 0.1236, 0.2316, 0.28], ["Nb", "8f", 0.1267, 0.2689, 0.7807], ["Se", "8f", 0.0338, 0.4886, 0.154], ["Se", "8f", 0.093, 0.0251, 0.8786], ["Se", "8f", 0.1595, 0.0152, 0.686], ["Se", "8f", 0.2163, 0.479, 0.3973]], "relaxed_in": "r²SCAN+rVV10", "starting_structure": "a calculated one from the Materials Project"}, "ground_state": {"method": "r²SCAN+rVV10", "program": "our DFT code", "energy_above_hull_meV_per_atom": 0, "magnetic_order": "none"}, "notes_on_the_results": {"notes": ["Part of Nb 4d lies far down, among the s bands, which pull its lower mark down to −7.7 eV, and can pull its centre too, which comes out at −2.85 eV, so neither is given as a value.", "The highest energy at which K 3p holds most of the states is −13.74 eV, and the next band begins 0.30 eV above that."]}, "run_times": {"this_property": ["Our DFT code, r²SCAN+rVV10 single point with density of states (32 atoms, 5×5×5 k-mesh, 11×11×11 k-mesh for the density of states): 15 min on 16 vCPUs (AMD EPYC)."]}}